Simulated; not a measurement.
{"formula": "EuAlTeO6", "space_group": "P312", "property": "Mössbauer parameters", "of": {"nucleus": "151Eu"}, "method": {"name": "r²SCAN", "program": "dft", "known_error": "In our tests its isomer shifts missed 26 measured ones by 1.3 mm/s on average, of a range of 14."}, "notes": ["The parameters are for atoms at rest. Velocities are for the γ ray of 21.54 keV. The coupling is eQVzz, for the ground level's tabulated quadrupole moment Q of +903 mb (Stone, IAEA, INDC(NDS)-0833, 2021).", "The isomer shift is against EuF₃, from the density at the nucleus by a straight line that is fitted to the measured shifts of 26 sites. It spreads the shifts of Eu(II) about half as widely again as they are measured. For Eu(III) it has held only in oxides and a fluoride. Beside Cl and Br, r²SCAN left that ion partly divalent, and its shift 4 mm/s too low. We haven't compared this nucleus's calculated couplings with measured ones.", "Spin–orbit coupling is left out, which can move the gradients at and beside Eu and Te. In our tests it moved some heavy elements' by next to nothing, and Bi's in Bi₂Se₃ by over half.", "The gradients are those of the magnetic state, whose order, uneven filling of the orbitals or slight distortion can give a site a gradient or an asymmetry that the structure's symmetry forbids.", "The line was fitted to shifts from −13.6 to +0.8 mm/s, so one outside that range may be further off.", "The remaining notes are on the crystal's structure and ground state.", "r²SCAN puts Eu's filled 4f levels too high, which narrows the gap of a compound of divalent Eu or closes it, and its volume can be 5% too small. It also binds trivalent Eu too weakly, by about 0.6 eV for each Eu atom beyond its usual error, in our test against measurement.", "Beside the open 4f shell of trivalent Ce, Eu or Yb, the gap in r²SCAN usually opens at the 4f levels, and was 4 to 8 times too narrow in our tests on five oxides.", "r²SCAN can choose the wrong magnetic order, or give one to a crystal that really has none."], "caution": "The crystal's structure or ground state is in some doubt; see the notes after the results.", "values": {"sites": {"Eu": {"isomer_shift_mm_per_s": 1.5, "quadrupole_coupling_mm_per_s": null}}}, "structure": {"cell": {"a": 5.038, "c": 5.022}, "sites": [["Eu", "1a", 0, 0, 0], ["Al", "1d", "1/3", "2/3", 0.5], ["Te", "1f", "2/3", "1/3", 0.5], ["O", "6l", 0.002, 0.3706, 0.7113]], "relaxed_in": "r²SCAN", "starting_structure": "a calculated one from the Alexandria database"}, "ground_state": {"method": "r²SCAN", "program": "dft", "energy_above_hull_meV_per_atom": 0, "magnetic_order": "ferromagnetic", "kind_of_order_is_decided_in_this_method": false}, "notes_on_the_results": {"notes": ["At Eu the calculation gives a quadrupole coupling eQVzz of −11.52 mm/s, from Vzz = −9.17 at 49° to its shortest bond (to O) and η = 0.58, with Vzz in 10²¹ V/m².", "No quadrupole coupling is given as a value, since the f shell isn't half full, and this calculation can't be relied on for which of its orbitals are filled.", "No hyperfine field is given, since in our tests at Eu and Gd its contact part was 3 to 8 times the whole measured field.", "The remaining notes are on the crystal's structure and ground state.", "Its Eu has a moment of about 6 μB, which marks it as trivalent, or nearly so. The real trivalent ion has no moment in its ground state, since its orbital moment, which is left out here, cancels its spin. r²SCAN also puts its one empty majority-spin 4f level at or just above the Fermi level, which closes any real gap or makes it far too narrow.", "The magnetic order is undecided, since the lowest states are too close to rank with confidence.", "A distortion to a lower symmetry strains the crystal by up to 0.7% and shifts atoms by up to 0.01 Å, which is averaged out in the structure that is given."]}, "run_times": {"this_property": ["r²SCAN single point with electric field gradients (9 atoms, 360 k-points, spin-polarised): 53 s on 16 vCPUs (Intel Xeon)."]}}